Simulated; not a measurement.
{"formula": "Eu2TeI2", "space_group": "P-3m1", "property": "refractive index and optical absorption", "method": {"name": "r²SCAN+rVV10 by independent particles, moved to HSE06's gap, without excitons, local fields, phonons or spin–orbit coupling", "program": "dft", "known_error": "In our test on PbTe, whose gap spin–orbit coupling nearly closes, this method falsely made it a solar cell of 28% efficiency."}, "notes": ["Spin–orbit coupling, which is left out, may change the gap and this spectrum.", "The onsets share the error of HSE06's gap. In our tests on three rock-salt chalcogenides of divalent europium, HSE06's gap was 1 to 1.5 eV narrower than the measured one, and we have no test on its other compounds.", "The remaining notes are on the crystal's structure and ground state.", "r²SCAN can make the volume of a compound of divalent Eu 5% too small.", "r²SCAN puts europium's filled 4f states too high, so the real gap may be much wider than r²SCAN's.", "The ground state's two gaps alone don't show whether spin–orbit coupling has inverted the bands.", "With spin–orbit coupling a gap in r²SCAN+rVV10 is usually too narrow, unless the bands are inverted, so it needn't be nearer the real one than the gap without.", "r²SCAN+rVV10 can choose the wrong magnetic order, or give one to a crystal that really has none."], "caution": "Some of these results are doubtful; see the notes after them.", "structure": {"cell": {"a": 4.624, "c": 10.78}, "sites": [["Eu", "2d", "1/3", "2/3", 0.1752], ["Te", "1a", 0, 0, 0], ["I", "2d", "1/3", "2/3", 0.6563]], "relaxed_in": "r²SCAN+rVV10", "starting_structure": "a calculated one, made by putting other elements into a structure from the Materials Project or the Crystallography Open Database and relaxing it with the learned potential PET-OMat"}, "values": {"refractive_index_at_long_wavelengths": 2.21, "electronic_permittivity": 4.86, "refractive_index_at_589_nm": 2.73, "refractive_index_at_589_nm_by_polarisation": {"across c": 2.87, "along c": 2.44}, "birefringence_at_long_wavelengths": 0.11, "birefringence_at_589_nm": 0.429, "abbe_number": null, "onset_of_direct_absorption_at_1_per_μm_eV": 2.15, "onset_above_band_gap_eV": 0.28, "onset_of_direct_absorption_at_10_per_μm_eV": 2.21, "direct_absorption_at_589_nm_per_μm": 0, "efficiency_of_an_ideal_solar_cell_0.5_μm_thick_by_direct_absorption_percent": 16.5}, "ground_state": {"method": "r²SCAN+rVV10", "program": "dft", "energy_above_hull_meV_per_atom": 10, "magnetic_order": "ferromagnetic", "kind_of_order_is_decided_in_this_method": false}, "notes_on_the_results": {"notes": ["Spin–orbit coupling takes much of r²SCAN+rVV10's gap, so this spectrum, which lacks it, may be far from the real one.", "Every transition is moved up by 1.79 eV, which makes the least direct gap 2.15 eV, as in HSE06. The band gap in HSE06 is 1.88 eV, and without phonons nothing is absorbed between the two.", "The transition across r²SCAN+rVV10's least direct gap, at M, is weak: its Kane energy 2|p|²/m is 0.32 eV, as a mean over polarisations (0.40 across c and 0.17 along c). That is summed over the 2 transitions within about 0.03 eV of the lowest. The first transition at that point whose mean Kane energy is 1 eV or more lies 2.83 eV higher. But absorption is strong just above that gap, so the transition across the least direct gap doesn't describe the edge.", "Up to 9 eV, the mean ε₂, smoothed by 0.1 eV, has peaks of 3.6 at 2.4 eV, 3.8 at 5.7 eV and 7.7 at 7.9 eV.", "The mean index doesn't rise from 656 nm to 486, where it is 2.46 and 2.15, so it has no Abbe number.", "Sunlight (AM1.5G) offers 17.5 mA/cm² above the band gap of 1.88 eV, of which a film 500 nm thick on a mirror, with no reflection at its front, absorbs 11.4 by direct transitions. With only the radiative loss of a perfect absorber with that gap, a film's efficiency would be 16.5%. That is as uncertain as the absorption near the edge.", "The shift exceeds the gap that it corrects, so the strength of the absorption near the edge is uncertain. Where that absorption is strong, the index is uncertain too, even at long wavelengths. In a magnet one shift for all transitions is crude, and those within an ion's own shell, which colour many such crystals, are missing. Local fields would lower the index and the absorption most for light polarised perpendicular to its layers. In our tests on four layered semiconductors, that index less the one within the layers was 0.2 to 0.6 too high, so a large birefringence may be half the real one, and a small one many times too small or of the wrong sign. If p, d or f levels of Te and I form a band edge, spin–orbit coupling mixes them, which can brighten a weak or forbidden transition, though not one that parity forbids. r²SCAN+rVV10 misplaces the f levels of Eu, so the transitions from or to them are unreliable.", "The remaining notes are on the crystal's structure and ground state.", "The magnetic order is undecided, since the lowest states are too close to rank with confidence.", "The gap depends on the order: in r²SCAN+rVV10 and on the same k-points, another state, with opposed spins and no net moment, has a gap that is 0.09 eV wider."]}, "run_times": {"this_property": ["HSE06 single point with band energies (5 atoms, 50 k-points, bands at 4 k-points, spin-polarised): 47 s on 16 vCPUs (Intel Xeon).", "r²SCAN+rVV10 single point with independent-particle optics (5 atoms, 256 k-points, 107 bands, k·p interpolation between the k-points, spin-polarised): 3.1 min on 4 vCPUs (Intel Xeon).", "r²SCAN+rVV10 single point with independent-particle optics (5 atoms, 256 k-points, 1 k-point for the optics, 32 empty bands, spin-polarised): 2.2 min on 4 vCPUs (Intel Xeon).", "Together these used 34 vCPU-minutes."]}}